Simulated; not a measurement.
{"material": "amorphous W₅₀B₄₀Ti₁₀", "nominal_atomic_percent": {"B": 40.0, "Ti": 10.0, "W": 50.0}, "how_its_cells_were_made": "The learned potential PET-MAD-S 1.6 cooled 6 melts of about 100 atoms (starting temperature 4400 to 4500 K) at 120 K/ps, with its pressure corrected to DFT's, to 45% of their starting temperature, and then to 300 K in a few ps. VASP, in r²SCAN at one k-point, without spin, then relaxed each glass's atoms and volume at 0 K. So fast a quench leaves more disorder than a real glass has, and the composition may really crystallise or unmix.", "cell": "Number 3 of 6. One cell's values scatter about the glass's.", "atoms_in_the_cell": {"B": 40, "Ti": 10, "W": 50}, "structure": {"method": "A learned potential's quench, relaxed in r²SCAN by VASP.", "cubic_cell_side_angstrom": 10.655, "positions_angstrom": {"B": [[7.8, 0.8, 2.82], [10.35, 7.69, 5.39], [9.22, 6.37, 2.82], [7.53, 3.32, 6.6], [3.61, 4.6, 10.25], [7.74, 7.99, 0.11], [6.37, 6.69, 10.31], [2.73, 1.59, 8.43], [3.73, 1.39, 5.81], [1.06, 0.87, 3.21], [0.52, 9.61, 0.57], [8.86, 3.59, 2.89], [7.33, 4.17, 2.18], [1.27, 4.51, 5.36], [3.75, 9.74, 2.18], [6.46, 6.75, 4.15], [8.4, 7.48, 7.8], [9.37, 10.45, 4.92], [0.17, 10.18, 8.08], [3.77, 5.19, 1.24], [1.16, 3.91, 7.03], [2.76, 8.51, 6.03], [3.47, 1.24, 10.09], [2.45, 2.19, 2.92], [8.89, 7.05, 6.02], [3.24, 8.65, 4.24], [6.02, 8.15, 0.61], [10.44, 6.3, 10.36], [5.94, 2.99, 1.98], [3.88, 4.95, 4.67], [1.24, 6.59, 2.55], [6.28, 3.94, 7.79], [2.74, 6.73, 6.81], [10.58, 0.91, 5.86], [0.08, 6.74, 8.75], [10.08, 2.96, 10.47], [10.57, 7.44, 3.48], [9.35, 0.25, 8.4], [5.16, 0.9, 4.68], [6.65, 10.24, 7.04]], "Ti": [[6.21, 4.44, 0.09], [1.51, 5.19, 0.71], [8.98, 9.32, 6.8], [7.36, 9.82, 1.26], [3.39, 3.87, 6.65], [6.48, 8.53, 8.84], [1.68, 7.81, 10.41], [0.34, 1.84, 7.96], [5.35, 5.09, 2.92], [9.84, 10.4, 2.38]], "W": [[3.6, 8.33, 8.19], [8.17, 2.14, 1.19], [3.45, 7.17, 2.3], [1.77, 6.87, 4.73], [10.42, 4.5, 8.9], [4.59, 0.3, 8.29], [4.5, 3.03, 8.9], [9.61, 1.78, 3.96], [1.53, 2.33, 5.02], [5.84, 1.91, 6.58], [5.49, 0.77, 2.47], [8.44, 8.16, 4.05], [0.11, 5.86, 6.62], [4.7, 9.74, 5.9], [8.41, 1.23, 6.58], [1.93, 10.33, 9.4], [10.14, 0.75, 10.4], [5.16, 5.93, 8.12], [8.12, 5.32, 4.46], [9.76, 3.43, 6.13], [8.06, 5.35, 7.2], [8.3, 6.23, 9.64], [0.46, 2.68, 1.9], [2.36, 5.53, 8.61], [7.36, 0.36, 9.12], [7.2, 6.64, 1.87], [4.26, 6.82, 10.48], [1.52, 8.88, 2.48], [6.7, 7.76, 6.18], [5.83, 4.74, 5.67], [4.54, 9.72, 0.12], [5.51, 8.61, 3.28], [0.67, 9.56, 4.81], [8.15, 2.98, 8.98], [10.61, 4.82, 3.57], [9.77, 7.75, 1.26], [9.56, 8.74, 9.43], [9.25, 4.77, 0.96], [5.7, 1.61, 0.02], [7.04, 2.66, 4.02], [2.24, 0.54, 1.26], [1.76, 2.86, 9.92], [3.71, 3.0, 1.22], [2.47, 4.61, 3.09], [3.11, 0.22, 3.95], [2.1, 0.07, 6.75], [4.39, 7.01, 5.29], [1.02, 8.21, 7.44], [4.31, 2.83, 4.13], [7.15, 10.44, 4.64]]}}, "density": {"method": "The volume that VASP's r²SCAN gave after the learned potential's quench.", "known_error": "Against 31 measured amorphous metals it was 3% high on average, and its root-mean-square error in a change was 9%.", "g_per_cm3": 13.9}, "resistivity": {"method": "Calculated by the Kubo–Greenwood formula, in r²SCAN without spin, by our plane-wave PAW DFT code, at 500 eV on a shifted 3×3×3 mesh. The formula's delta function is broadened to a half-width of 0.1 eV at 1/e of its height. The conductivity is averaged over the axes. The structure is VASP's relaxed one, with no thermal motion, so the temperature enters only by the Fermi function. Spin–orbit coupling, localisation beyond the cell, and a real sample's impurities, voids and surfaces are left out.", "known_error": "It narrowly missed our bar on 93 measured amorphous metals with under 40% of Mn, Fe and Co. It was about 10% low on average, and the root-mean-square error of the logarithm was 26% (32% among films), against 53% for one constant. By a split made afterwards, the 71 that are based on transition metals give 21% against 28%, with 83% of clearly different pairs in the right order, where our bar is 85%. All ten that measure over 300 µΩ cm came out at 0.4 to 0.7 of that. Only one of the 93 held nitrogen, and none was a boride or phosphide of an early transition metal.", "cautions": ["Some of these results are doubtful; see the notes after them."], "at_300_k_microohm_cm": 200.0, "at_other_broadenings_microohm_cm": {"0.05 eV": 208.0, "0.2 eV": 195.0, "0.4 eV": 178.0}, "notes_on_the_results": {"cautions": ["In this cell, the program found no broadening at which the conductivity is level at 300 K.", "The ten checked alloys that were calculated at over 200 µΩ cm came out at 0.5 to 1.4 of their measured values, and mostly too low."]}}, "density_of_states": {"method": "Our sums over the same levels, in r²SCAN without spin, by our plane-wave PAW DFT code, each broadened by exp(−x²/s²) with s = 0.15 eV, and counting both spins.", "known_error": "It wasn't checked against measurements. A measured Sommerfeld coefficient is larger than the bare one, by the electrons' coupling to vibrations and spins.", "at_the_fermi_level_per_ev_and_atom": 0.37}, "run_times": ["r²SCAN ground state and Kubo–Greenwood sums in our DFT code (100 atoms): 123 s on 16 vCPUs (AMD EPYC)."]}